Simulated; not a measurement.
{"formula": "Ca2Ir3PdAs4", "space_group": "P-4m2", "property": "relaxed structure and formation energy", "method": {"name": "r²SCAN", "program": "dft", "known_error": "On compounds other than oxides and halides in our tests, it missed measured formation enthalpies by 0.06 eV per atom and volumes by 1.6% on average. Its competing phases and elements may have used any of our builds. Put on one zero, their energies agreed within 0.13 meV per atom in nine of ten, but about one magnetic run in fifty ended in another state."}, "notes": ["A learned potential took the relaxation's first steps, and DFT finished it. No distortion of lower symmetry was looked for, except any that an order of spins or orbitals brings, so the crystal may be unstable against one.", "The values with spin–orbit coupling rest on a further run, with no atom moved. All the others leave it out.", "The hull is built from a list of measured and predicted phases of these elements, in the same method. Most of those were relaxed by a learned potential and then loosely by DFT, which in a few left the potential's cell as it was.", "In our tests the cohesive energies of 22 transition metals missed by 0.4 eV per atom on average, and a compound carries its elements' errors in proportion.", "The states at the Fermi level are averaged over about 0.1 eV.", "A label such as Ir1 counts that element's sites, in the structure's order.", "Our list of phases has no other structure of this formula, so none was compared."], "structure": {"cell": {"a": 4.349, "c": 9.713}, "sites": [["Ca", "2g", 0, 0.5, 0.2581], ["Ir", "1a", 0, 0, 0], ["Ir", "2g", 0, 0.5, 0.6163], ["Pd", "1b", 0.5, 0.5, 0], ["As", "1c", 0.5, 0.5, 0.5], ["As", "1d", 0, 0, 0.5], ["As", "2g", 0, 0.5, 0.8648]], "relaxed_in": "r²SCAN", "before_relaxation": {"source": "a calculated one from the Alexandria database", "space_group": "P-4m2", "cell": {"a": 4.372, "c": 9.854}, "sites": [["Ca", "2g", 0, 0.5, 0.256], ["Ir", "1a", 0, 0, 0], ["Ir", "2g", 0, 0.5, 0.6195], ["Pd", "1b", 0.5, 0.5, 0], ["As", "1c", 0.5, 0.5, 0.5], ["As", "1d", 0, 0, 0.5], ["As", "2g", 0, 0.5, 0.8659]]}}, "values": {"formation_energy_eV_per_atom": -0.685, "energy_above_hull_meV_per_atom": 82, "cohesive_energy_eV_per_atom": 4.8, "band_gap_eV": 0.0, "states_at_fermi_level_per_eV_per_atom": 0.38, "unenhanced_sommerfeld_coefficient_mJ_per_K2_per_mol_of_atoms": 0.89, "density_g_per_cm3": 9.61, "volume_Å3_per_atom": 18.37, "magnetic_order": "none", "formation_energy_with_spin_orbit_eV_per_atom": -0.68, "band_gap_with_spin_orbit_eV": 0.0, "states_at_fermi_level_with_spin_orbit_per_eV_per_atom": 0.38, "dimensions_of_bonding": 3, "is_polar": false, "nearest_neighbours_Å": {"Ir–As": 2.41, "Pd–As": 2.54, "Ca–As": 3.2}, "neighbours": {"Ca": "8 As (4 at 3.20 and 4 at 3.30 Å) and 6 Ir (4 at 3.31 and 2 at 3.32 Å) [1 more As at 3.82 Å]", "Ir1": "4 As at 2.54 Å and 4 Pd at 3.08 Å [IrAs₄ tetrahedron, angles 106 to 118°]", "Ir2": "5 As (1 at 2.41 and 4 at 2.45 Å) [distorted IrAs₅ square pyramid]", "Pd": "4 As at 2.54 Å and 4 Ir at 3.08 Å [PdAs₄ tetrahedron, angles 106 to 118°]", "As1 and As2": "4 Ir at 2.45 Å and 4 Ca at 3.20 Å", "As3": "3 Ir (1 at 2.41 and 2 at 2.54 Å), 2 Pd at 2.54 Å and 4 Ca at 3.30 Å"}, "shortest_distances_of_other_pairs_Å": {"Ca–Pd": 3.32, "Ir–Ir": 3.82}, "lowest_mixture_of_other_formulas": [{"formula": "Ca4Ir8As7", "space_group": "P2_1/m", "share_of_atoms": 0.475, "formation_energy_eV_per_atom": -0.728, "structure_is_from": "the Materials Project"}, {"formula": "CaPdAs", "space_group": "P-6m2", "share_of_atoms": 0.3, "formation_energy_eV_per_atom": -1.058, "structure_is_by_analogy": true}, {"formula": "IrAs2", "space_group": "P2_1/c", "share_of_atoms": 0.188, "formation_energy_eV_per_atom": -0.555, "structure_is_from": "the Materials Project"}, {"formula": "Ir", "share_of_atoms": 0.037}], "energy_above_that_mixture_meV_per_atom": 82}, "notes_on_the_results": {"notes": ["Through its 8 As, Ca shares faces with 4 Ca and 5 Ir, edges with 4 Ca, 2 Ir and 2 Pd, and corners with 4 Ca, 8 Ir and 4 Pd. Through its 4 As, Ir1 shares edges with 4 Ca and 4 Pd, and corners with 8 Ca and 8 Ir (Ir–As–Ir 118 to 121°). Through its 5 As, Ir2 shares faces with 5 Ca, edges with 4 Ir, and corners with 4 Ca, 6 Ir (Ir–As–Ir 121 to 125°) and 2 Pd. Through its 4 As, Pd shares edges with 4 Ca and 4 Ir, and corners with 8 Ca, 4 Ir and 4 Pd (Pd–As–Pd 118°).", "The formation energy is relative to fcc Ca, fcc Ir, fcc Pd (ferromagnetic in r²SCAN, unlike the real metal; the moments lower that metal by about 10 meV per Pd atom) and black As (not its usual form).", "No lower state came from starting with parallel or opposed spins."]}, "run_times": {"relaxation_and_ground_state": ["The learned potential PET-MAD, first guess at the structure, which DFT may not use (10 atoms): 10 s on 4 vCPUs (AMD EPYC).", "r²SCAN single point, 9 runs (10 atoms): from 11 s (196 k-points, light settings) to 31 s (486 k-points) on 4 vCPUs, summing to 2.6 min.", "r²SCAN single point, 3 runs (20 atoms, spin-polarised, light settings): from 20 s (100 k-points) to 28 s (128 k-points) on 16 vCPUs (AMD EPYC), summing to 68 s.", "r²SCAN relaxation (10 atoms, 196 k-points, 5 steps): 30 s on 4 vCPUs (AMD EPYC).", "r²SCAN single point with band energies (10 atoms, 256 k-points, bands at 126 k-points): 16 s on 16 vCPUs (AMD EPYC).", "r²SCAN single point with density of states (10 atoms, 147 k-points, 1,176-point k-mesh for the density of states): 56 s on 4 vCPUs (Intel Xeon).", "r²SCAN+SOC single point with density of states (10 atoms, 147 k-points, 1,176-point k-mesh for the density of states): 45 s on 16 vCPUs (AMD EPYC).", "Together these used 51 vCPU-minutes."]}}